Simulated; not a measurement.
{"formula": "SrPdSn3", "space_group": "I4mm", "property": "phonon spectrum", "method": {"name": "harmonic phonons by finite displacements in r²SCAN", "program": "The DFT code for the forces and phonopy 4.13 for the interpolation, with our own scripts for the force constants and sums", "known_error": "In our tests on crystals that r²SCAN makes metals without moments, the entropy at 298 K was typically 2% from the measured one and at worst 13% too low (13 crystals), the highest optical frequency at Γ, without any longitudinal shift, typically 4% and at worst 14% (14), and the zone's boundary wasn't tested."}, "notes": ["The force constants are from frozen waves at 4 distinct wavevectors, on a superlattice that is at least 9 Å across.", "The electrons are smeared by 0.15 eV, which weakens any anomaly that comes from the Fermi surface.", "On a superlattice under 10 Å across the displacements may be off by 5% or more, since it has few of the long waves on which they rest.", "The sums over the modes are given whether or not the crystal survives to each temperature, and leave out anharmonicity, thermal expansion and the electrons' part.", "The k-points can move a metal's low modes far: in our tests a denser mesh raised one by half in one metal, and made a large imaginary one real in another.", "An instability that the Fermi surface causes between the calculated wavevectors could be missed, as could a weak one to a uniform strain.", "The Debye temperature is that of a Debye spectrum with the same mean frequency, and can lie far from the usual one, which rests on the sound waves.", "The dispersion's lines are in the reciprocal axes of the conventional cell, and run from Γ up to the wave that doubles the primitive cell. A point with * is interpolated, which is least sure for the lowest branches, and can make a real mode imaginary. On a superlattice under 10 Å across, a low mode with * can be off by half or more, as one was in our test of HfVGe.", "Wavevectors q are in the reciprocal axes of the conventional cell.", "The values leave out spin–orbit coupling."], "structure": {"cell": {"a": 4.831, "c": 11.286}, "sites": [["Sr", "2a", 0, 0, 0], ["Pd", "2a", 0, 0, 0.3535], ["Sn", "2a", 0, 0, 0.585], ["Sn", "4b", 0, 0.5, 0.2498]], "relaxed_in": "r²SCAN", "starting_structure": "a measured one from the Crystallography Open Database"}, "values": {"has_imaginary_modes": false, "highest_frequency_cm-1": 192, "optical_frequencies_at_gamma_cm-1": [58, 58, 82, 88, 88, 102, 117, 117, 152, 173, 173, 184], "frequencies_at_zone_boundary_cm-1": {"q = (0, 0, 1)": [36, 36, 58, 58, 75, 75, 79, 99, 100, 109, 122, 122, 173, 173, 185], "q = (1/2, 0, 1/2)": [45, 50, 61, 65, 74, 81, 95, 98, 108, 112, 132, 144, 156, 175, 188], "q = (1/2, 1/2, 0)": [49, 56, 60, 68, 76, 84, 91, 117, 121, 122, 128, 145, 146, 167, 192]}, "dispersion_cm-1": {"(ζ, 0, 0)": {"ζ = 0": [0, 0, 0, 58, 58, 82, 88, 88, 102, 117, 117, 152, 173, 173, 184], "ζ = 1/4*": [29, 30, 58, 60, 68, 78, 87, 93, 100, 113, 127, 149, 167, 174, 186], "ζ = 1/2*": [50, 50, 61, 64, 72, 80, 94, 98, 109, 112, 132, 144, 156, 175, 188], "ζ = 3/4*": [45, 45, 60, 61, 75, 77, 89, 101, 104, 119, 120, 126, 167, 174, 187], "ζ = 1": [36, 36, 58, 58, 75, 75, 79, 99, 100, 109, 122, 122, 173, 173, 185]}, "(ζ, ζ, 0)": {"ζ = 0": [0, 0, 0, 58, 58, 82, 88, 88, 102, 117, 117, 152, 173, 173, 184], "ζ = 1/8*": [21, 25, 41, 62, 65, 78, 88, 91, 97, 117, 123, 150, 171, 173, 185], "ζ = 1/4*": [42, 43, 62, 66, 78, 83, 88, 92, 95, 120, 130, 147, 163, 172, 188], "ζ = 3/8*": [53, 55, 59, 66, 74, 82, 98, 104, 108, 123, 133, 145, 151, 169, 191], "ζ = 1/2": [49, 56, 60, 68, 76, 84, 91, 117, 121, 122, 128, 145, 146, 167, 192]}, "(0, 0, ζ)": {"ζ = 0": [0, 0, 0, 58, 58, 82, 88, 88, 102, 117, 117, 152, 173, 173, 184], "ζ = 1/4*": [11, 11, 25, 58, 58, 83, 86, 86, 101, 118, 118, 148, 173, 173, 184], "ζ = 1/2*": [22, 22, 50, 59, 59, 81, 81, 86, 100, 120, 120, 137, 173, 173, 185], "ζ = 3/4*": [32, 32, 59, 59, 70, 77, 77, 92, 100, 122, 122, 123, 173, 173, 185], "ζ = 1": [36, 36, 58, 58, 75, 75, 79, 99, 100, 109, 122, 122, 173, 173, 185]}}, "density_of_states": {"bin_width_cm-1": 10, "percent_of_modes": [0, 0, 1, 2, 6, 7, 8, 11, 9, 8, 5, 7, 6, 4, 5, 3, 4, 6, 5, 2]}, "mean_frequency_cm-1": 105, "mean_frequency_by_element_cm-1": {"Sr": 81, "Pd": 123, "Sn": 106}, "debye_temperature_of_the_mean_frequency_K": 201, "widest_gap_cm-1": 9, "branch_groups": [{"branches": 14, "range_cm-1": [0, 175], "kinetic_energy_percent": {"Sn": 61, "Sr": 21, "Pd": 18}}, {"branches": 1, "range_cm-1": [184, 192], "kinetic_energy_percent": {"Sn": 51, "Pd": 49}}], "zero_point_energy_meV_per_atom": 19.4, "vibrational_free_energy_meV_per_atom": {"50 K": 18, "100 K": 11, "200 K": -19, "298 K": -60, "600 K": -230, "1000 K": -516}, "vibrational_entropy_J_per_K_mol_atoms": {"50 K": 8.0, "100 K": 19.8, "200 K": 35.3, "298 K": 44.9, "600 K": 62.1, "1000 K": 74.8}, "isochoric_heat_capacity_J_per_K_mol_atoms": {"50 K": 13.0, "100 K": 20.4, "200 K": 23.6, "298 K": 24.3, "600 K": 24.8, "1000 K": 24.9}, "isochoric_specific_heat_at_298_K_J_per_g_K": 0.221, "mean_on_site_force_constant_N_per_m": {"Sr": 37, "Pd": 112, "Sn": 92}, "rms_displacement_along_one_axis_at_298_K_Å": {"Sr": 0.135, "Pd": 0.111, "Sn": 0.112}, "rms_displacement_along_one_axis_at_0_K_Å": {"Sr": 0.051, "Pd": 0.041, "Sn": 0.041}, "rms_displacement_by_axis_at_298_K_Å": {"Sr": {"c": 0.141, "perpendicular to c": 0.132}, "Pd": {"c": 0.111, "perpendicular to c": 0.111}, "Sn": {"c": 0.115, "perpendicular to c": 0.111}}}, "ground_state": {"method": "r²SCAN", "program": "dft", "energy_above_hull_meV_per_atom": 0, "magnetic_order": "none"}, "notes_on_the_results": {"notes": ["The zone's boundary is listed only where a wave doubles the cell. The softest mode there has 68% of its kinetic energy on Sn and 26% on Pd, and moves the atoms mostly perpendicular to c."]}, "run_times": {"this_property": ["r²SCAN single point (5 atoms, 600 k-points): 19 s on 4 vCPUs (AMD EPYC).", "r²SCAN single point, 27 runs: from 14 s (5 atoms, 600 k-points) to 45 s (10 atoms, 300 k-points) on 16 vCPUs, summing to 12 min.", "phonopy, phonon spectrum and thermal properties from given force constants (5 atoms): 2 s on 4 vCPUs (AMD EPYC).", "phonopy, phonon density of states from given force constants (5 atoms): 2 s on 4 vCPUs (AMD EPYC).", "phonopy, phonon dispersion from given force constants (5 atoms): 2 s on 4 vCPUs (AMD EPYC).", "Together these used 3.3 vCPU-hours."]}}